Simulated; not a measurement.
{"formula": "CrCl3", "space_group": "C2/m", "property": "the gap and the moments in HISS, a hybrid with two range separations", "method": {"name": "a middle-range hybrid, starting from the crystal as relaxed in r²SCAN+U+rVV10 (U = 1 eV on Cr)", "program": "dft", "run_in": "HISS", "in_general": "HISS has exact exchange only at middle range (Lucero et al., 2012). Spin–orbit coupling and zero-point motion are left out. Allowing for those, in our tests it usually beat HSE06 in main-group semiconductors above 1.5 eV (tetrahedral ones mostly within 0.3), copper and silver halides, and wide-gap ionic crystals, though there it stays too narrow. Narrower gaps were too wide, and transition-metal oxides' by up to 3 eV. The DFT code gives the levels and the moments, and our own scripts find the band edges among them.", "caveats": ["The authors of HISS fitted its three parameters partly to the band gaps of a small set of solids, and this crystal may have been among them.", "An early structure has it in P3₂12. This is the accepted one at room temperature, in C2/m."]}, "values": {"band_gap_by_HISS_in_eV": 4.7, "excess_of_the_least_direct_gap_over_the_band_gap_by_HISS_in_eV": 0.04}, "structure": {"cell": {"a": 5.976, "b": 10.345, "c": 6.086, "beta": 108.55}, "sites": [["Cr", "4g", 0, 0.1666, 0], ["Cl", "4i", 0.2211, 0, 0.2331], ["Cl", "8j", 0.251, 0.3236, 0.2307]], "relaxed_in": "r²SCAN+U+rVV10 (U = 1 eV on Cr)", "starting_structure": "a calculated one from the Materials Project"}, "notes_on_the_results": {"notes": ["The DFT code calculated the crystal as relaxed in r²SCAN+U+rVV10, with no atom moved and in its magnetic order, in HISS, which has exact exchange only at middle range, on PBE: at most 36%, where two electrons are 0.8 Å apart, and none where they meet or are far apart.", "Band gap (HISS): 4.70 eV, indirect, from a point near k = (0.33, 1, −0.33) to a point near k = (0.14, 1, 0.36). Both edges belong to the majority spin. The least direct gap within one spin is 4.74 eV, at the zone-boundary point k = (0, 1, 0). r²SCAN+U+rVV10's own gap is 2.58 eV, from the zone-boundary point k = (0, 1, 0) to a point near k = (0.14, 1, 0.36), and its least direct gap within one spin is 2.66 eV. Here k is in the reciprocal axes of the conventional cell.", "Moments in HISS: Cr 2.78 (2.74 before) μB, with a net moment of 3.00 μB per formula unit."]}, "run_times": {"this_calculation": ["HISS single point with band energies (8 atoms, 36 k-points, bands at 7 k-points, spin-polarised): 1.9 min on 16 vCPUs (Intel Xeon)."]}}